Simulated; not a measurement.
{"material": "amorphous SiO₂/largely crystalline HfO₂ with an oxide layer of 75% Al and 25% P", "family": "dipole layers between amorphous silica and largely crystalline hafnia", "design": {"dopant": "Al", "codopant": "P", "share": 25}, "added_cations_1e14_per_cm2": {"Al": 5.44, "P": 1.81}, "method": "Learned potentials made this structure. NEP89 quenched the two films, and PET-MAD relaxed them, and then, with every mass set to 25 u, melted the middle of the stack at 5000 K, held it at 3200 K for 4.5 ps, cooled it to 1400 K in 9 ps and then to 100 K, and relaxed it. r²SCAN at 500 eV (PAW, Γ point, dipole correction) then relaxed it for up to 12 steps, towards 0.12 eV/Å. Atoms tagged 0 stayed where the potentials put them, and those tagged 2 moved as one body. The undoped stacks' and crystalline oxides' values were calculated beforehand in the DFT code, with the same PAW files. A threshold shift is the vacuum step of a blank, which is the same stack with a layer of HfO₂, less this stack's. In trials with P alone, no chain of bonds joined the silica to the hafnia in 3 of 16 cells. The shift of such a cell is that of two separate faces with the oxide between them, and not of a bonded gate stack.", "check_against_measurements": "This method missed its check: for six elements, differences between mean shifts were 0.32 V off, where 0.25 was allowed and predicting no change gives 0.44. That supports a large change's direction, and not its size. The other quantities are unchecked. Measured with Al alone, in other stacks: +40 mV for each 10¹⁴/cm² (Suarez-Segovia et al., IEEE Electron Device Letters), and +0.12 V for 0.56 nm of its oxide (Zheng et al., IEEE Transactions on Electron Devices, 2022). No measured shift was compared for P.", "limits": "There is no silicon channel, gate metal or fixed charge, and the layer was put at the interface by hand. The potentials have no explicit long-range electrostatics. PET-MAD's energies favour large dipoles more than r²SCAN's do, so it probably exaggerates differences between layers. The slab's free faces can set its gap. The melt's height is fixed by an assumed volume for each oxide, which the added thickness mostly repeats.", "note": "This is one small glass. Its step scatters from glass to glass by 0.6 to 1.2 V, depending on the layer, so only the mean of many is a prediction. A state's shares are as the DFT code divides it among the atoms, and another division would give other shares.", "zero_of_the_shifts": "The blank only adds HfO₂ to HfO₂, which should shift nothing, yet its vacuum step lies 0.26 ± 0.05 V from that of the stack with no layer, for an unknown cause. So the zero of these shifts is unsure by about that much, and those from the blank were mostly more negative than the measured ones.", "threshold_shift_of_all_cells_V": {"mean": 0.041, "standard_error": 0.094, "cells": 127, "mean_from_the_stack_with_no_layer": 0.302}, "r2SCAN": {"vacuum_step_hafnia_less_silica_eV": -0.493, "slab_gap_eV": 3.954, "highest_filled_state_shares": {"Si": 0.0, "O": 0.95, "Hf": 0.05, "Al": 0.0, "P": 0.0}, "lowest_empty_state_shares": {"Si": 0.04, "O": 0.53, "Hf": 0.38, "Al": 0.04, "P": 0.01}, "threshold_shift_V": -1.302, "largest_force_left_eV_per_angstrom": 0.067, "dopants": {"Al": {"effective_coordination_number": 3.8, "oxygen_bond_angstrom": 1.77, "share_of_its_oxygens_on_Si": 0.4, "share_of_its_oxygens_on_Hf": 0.4}, "P": {"effective_coordination_number": 3.96, "oxygen_bond_angstrom": 1.531, "share_of_its_oxygens_on_Si": 0.0, "share_of_its_oxygens_on_Hf": 0.5}}, "Si_O_Si_bridges": 43, "oxygens_on_one_Si": 10, "O_O_bonds": 0}, "structure_from_the_learned_potentials": {"cell_angstrom": [10.5, 10.5, 29.0], "elements": "Si O O Si O O Si O O O O O O O O O O O Si Si O Si O O O O Si Si O O Si O O Si Si O Si O Si Si O O O O Si Si O O O O O O O Si Si O O O Si Si Si O O Si O O O Si O O O Si O O O O Hf O O O O Hf O O O O Hf O O O O O O Hf O Hf O O Hf O O O O Hf Hf Hf Hf Hf O Hf Hf Hf Hf O Hf Hf Hf O Hf O O O O Hf O Hf O O O O O O O O O O Hf O O Hf O Hf O O O O O Al O O Al O O Al P O P O O O O Al O Al O Al", "tags": "0010011010001101100100001001101110110010011110000110110111001001011101011112112111121122221212222122122211212111212211221112211122121222112221121111111111111111111111", "positions_angstrom": [[9.808, 4.388, 6.067], [6.827, 3.411, 7.861], [9.48, 6.764, 12.024], [0.954, 9.727, 6.514], [6.502, 7.398, 5.518], [4.852, 6.922, 9.979], [3.019, 4.5, 9.219], [2.878, 5.903, 8.423], [8.389, 7.681, 9.85], [0.759, 0.532, 5.529], [5.803, 4.938, 6.07], [9.678, 7.114, 7.522], [6.29, 9.461, 13.573], [5.02, 6.126, 12.421], [9.866, 4.404, 7.682], [3.193, 8.499, 9.036], [9.463, 1.602, 12.064], [4.779, 7.23, 7.355], [6.358, 0.833, 6.502], [8.584, 0.499, 11.265], [8.28, 4.0, 5.673], [10.03, 7.358, 5.959], [0.396, 3.266, 5.574], [7.738, 0.859, 7.401], [6.117, 4.805, 10.209], [0.888, 8.255, 5.833], [6.811, 3.658, 6.264], [9.28, 8.118, 11.114], [5.078, 9.674, 10.669], [4.859, 0.7, 7.218], [0.097, 4.164, 9.091], [1.565, 6.664, 11.82], [7.765, 0.92, 16.084], [3.263, 0.778, 7.653], [5.834, 3.581, 9.161], [3.493, 4.788, 10.761], [3.914, 7.117, 8.698], [10.159, 9.804, 7.536], [5.955, 2.208, 11.851], [6.037, 6.415, 6.714], [4.265, 3.652, 8.68], [0.165, 4.227, 12.224], [5.912, 2.366, 10.244], [1.658, 3.729, 8.96], [4.902, 5.638, 10.933], [0.844, 1.93, 6.379], [7.196, 6.24, 7.872], [6.655, 10.052, 5.521], [10.175, 5.834, 5.392], [2.677, 9.332, 11.387], [0.036, 5.538, 9.963], [2.39, 1.992, 6.942], [0.272, 8.621, 10.727], [3.586, 9.681, 10.068], [7.415, 8.677, 5.916], [8.609, 9.448, 11.8], [10.05, 2.987, 10.063], [3.264, 0.598, 9.29], [9.21, 0.554, 8.048], [8.287, 7.394, 8.29], [0.128, 2.676, 11.569], [6.299, 2.237, 5.658], [8.869, 8.301, 5.271], [1.469, 8.326, 11.802], [10.222, 1.77, 7.579], [6.95, 3.373, 15.897], [7.022, 0.886, 11.823], [6.493, 1.922, 16.413], [7.6, 8.695, 7.558], [8.892, 0.468, 9.669], [2.43, 9.941, 7.182], [0.21, 5.741, 11.578], [9.517, 1.903, 18.325], [9.058, 5.93, 17.477], [6.002, 9.076, 16.329], [6.236, 9.056, 23.718], [7.463, 9.568, 15.122], [2.648, 8.909, 16.353], [2.737, 9.059, 23.72], [4.195, 3.22, 19.116], [8.663, 10.28, 19.64], [7.85, 1.799, 19.484], [9.708, 10.206, 15.02], [4.482, 6.653, 21.715], [1.107, 0.424, 16.747], [3.001, 0.053, 19.95], [4.48, 2.656, 23.291], [9.734, 6.617, 23.676], [0.984, 9.378, 21.906], [2.734, 3.804, 23.729], [9.921, 5.282, 20.01], [6.232, 1.363, 23.662], [2.65, 0.578, 14.435], [2.734, 10.493, 22.186], [0.976, 1.408, 21.706], [6.236, 10.494, 22.189], [4.48, 1.403, 21.706], [6.211, 5.258, 20.114], [9.735, 10.497, 22.192], [9.736, 9.061, 23.724], [8.019, 7.7, 15.535], [4.485, 9.376, 21.9], [7.984, 1.407, 21.71], [4.486, 7.91, 23.296], [9.822, 1.293, 16.436], [7.976, 5.98, 19.44], [0.982, 2.655, 23.296], [9.934, 4.161, 17.866], [6.229, 3.804, 23.719], [1.016, 6.512, 19.612], [5.989, 7.147, 16.467], [1.129, 9.506, 15.087], [7.987, 7.91, 23.297], [8.136, 3.885, 18.97], [6.232, 5.244, 22.195], [2.733, 5.245, 22.202], [4.409, 5.116, 19.289], [3.719, 0.653, 17.594], [0.985, 7.912, 23.301], [9.732, 1.365, 23.667], [2.66, 5.477, 20.124], [2.126, 7.798, 18.517], [2.985, 2.894, 16.096], [9.734, 5.247, 22.203], [7.987, 6.656, 21.714], [2.464, 6.85, 16.599], [10.14, 3.192, 16.151], [4.426, 4.383, 14.62], [7.985, 4.13, 21.909], [7.988, 9.378, 21.904], [0.465, 9.84, 19.153], [2.734, 6.616, 23.672], [5.253, 1.437, 15.514], [2.73, 1.362, 23.657], [0.983, 4.131, 21.914], [6.237, 6.614, 23.667], [2.227, 9.842, 18.185], [6.354, 1.854, 18.037], [4.48, 4.127, 21.904], [7.982, 2.658, 23.296], [9.732, 3.806, 23.728], [4.512, 1.308, 19.413], [4.262, 6.115, 17.566], [0.98, 6.658, 21.718], [6.368, 3.323, 12.903], [6.239, 0.591, 20.104], [1.129, 5.381, 17.904], [4.758, 6.124, 14.081], [2.543, 3.236, 13.659], [0.526, 7.611, 15.948], [9.386, 7.427, 16.57], [9.21, 9.032, 17.502], [1.511, 1.872, 11.778], [2.778, 1.622, 12.968], [9.572, 9.253, 18.985], [4.081, 7.146, 15.258], [2.948, 3.904, 14.961], [6.83, 7.02, 18.231], [2.19, 5.166, 15.297], [6.353, 5.827, 14.81], [9.592, 7.825, 19.608], [5.626, 10.187, 12.197], [4.613, 1.326, 12.387], [3.563, 1.193, 15.913], [1.138, 8.772, 13.295], [6.255, 4.075, 14.51]]}, "structure_after_r2SCAN": {"cell_angstrom": [10.5, 10.5, 29.0], "elements": "Si O O Si O O Si O O O O O O O O O O O Si Si O Si O O O O Si Si O O Si O O Si Si O Si O Si Si O O O O Si Si O O O O O O O Si Si O O O Si Si Si O O Si O O O Si O O O Si O O O O Hf O O O O Hf O O O O Hf O O O O O O Hf O Hf O O Hf O O O O Hf Hf Hf Hf Hf O Hf Hf Hf Hf O Hf Hf Hf O Hf O O O O Hf O Hf O O O O O O O O O O Hf O O Hf O Hf O O O O O Al O O Al O O Al P O P O O O O Al O Al O Al", "tags": "0010011010001101100100001001101110110010011110000110110111001001011101011112112111121122221212222122122211212111212211221112211122121222112221121111111111111111111111", "positions_angstrom": [[9.808, 4.388, 6.067], [6.827, 3.411, 7.861], [9.536, 6.736, 12.013], [0.954, 9.727, 6.514], [6.502, 7.398, 5.518], [4.835, 6.898, 9.982], [3.014, 4.496, 9.212], [2.878, 5.903, 8.423], [8.401, 7.664, 9.851], [0.759, 0.532, 5.529], [5.803, 4.938, 6.07], [9.678, 7.114, 7.522], [6.352, 9.339, 13.494], [5.039, 6.082, 12.412], [9.866, 4.404, 7.682], [3.193, 8.501, 9.013], [9.462, 1.596, 12.05], [4.779, 7.23, 7.355], [6.358, 0.833, 6.502], [8.613, 0.465, 11.259], [8.28, 4.0, 5.673], [10.03, 7.358, 5.959], [0.396, 3.266, 5.574], [7.738, 0.859, 7.401], [6.116, 4.78, 10.202], [0.888, 8.255, 5.833], [6.811, 3.658, 6.264], [9.333, 8.082, 11.095], [5.111, 9.632, 10.61], [4.859, 0.7, 7.218], [0.101, 4.146, 9.086], [1.622, 6.626, 11.763], [7.796, 0.782, 16.015], [3.263, 0.778, 7.653], [5.83, 3.562, 9.157], [3.488, 4.762, 10.754], [3.914, 7.117, 8.698], [10.159, 9.804, 7.536], [5.959, 2.124, 11.808], [6.037, 6.415, 6.714], [4.265, 3.652, 8.68], [0.226, 4.19, 12.191], [5.917, 2.326, 10.207], [1.66, 3.714, 8.942], [4.899, 5.607, 10.927], [0.844, 1.93, 6.379], [7.196, 6.24, 7.872], [6.655, 10.052, 5.521], [10.175, 5.834, 5.392], [2.709, 9.315, 11.366], [0.046, 5.518, 9.949], [2.39, 1.992, 6.942], [0.319, 8.559, 10.644], [3.61, 9.671, 10.045], [7.415, 8.677, 5.916], [8.701, 9.423, 11.793], [10.053, 2.963, 10.045], [3.274, 0.595, 9.286], [9.21, 0.554, 8.048], [8.287, 7.394, 8.29], [0.154, 2.64, 11.542], [6.299, 2.237, 5.658], [8.869, 8.301, 5.271], [1.503, 8.286, 11.741], [10.222, 1.77, 7.579], [6.987, 3.222, 15.832], [7.037, 0.812, 11.77], [6.516, 1.771, 16.334], [7.6, 8.695, 7.558], [8.906, 0.45, 9.661], [2.43, 9.941, 7.182], [0.258, 5.709, 11.559], [9.549, 1.766, 18.24], [9.085, 5.764, 17.38], [6.08, 8.97, 16.273], [6.261, 8.934, 23.63], [7.535, 9.431, 15.047], [2.66, 8.787, 16.297], [2.763, 8.936, 23.632], [4.224, 3.091, 19.044], [8.586, 10.11, 19.45], [7.859, 1.656, 19.403], [9.726, 10.079, 14.941], [4.507, 6.531, 21.627], [1.11, 0.292, 16.677], [3.003, -0.07, 19.876], [4.506, 2.533, 23.204], [9.759, 6.495, 23.588], [1.009, 9.256, 21.818], [2.759, 3.682, 23.641], [9.946, 5.142, 19.924], [6.257, 1.24, 23.574], [2.672, 0.456, 14.366], [2.76, 10.371, 22.098], [1.002, 1.285, 21.618], [6.261, 10.371, 22.101], [4.505, 1.28, 21.618], [6.241, 5.138, 20.027], [9.76, 10.375, 22.104], [9.761, 8.938, 23.636], [8.051, 7.549, 15.432], [4.51, 9.254, 21.812], [8.01, 1.284, 21.622], [4.511, 7.787, 23.208], [9.842, 1.181, 16.359], [8.004, 5.846, 19.365], [1.007, 2.533, 23.208], [9.97, 4.016, 17.809], [6.254, 3.682, 23.631], [1.034, 6.381, 19.536], [6.037, 7.046, 16.417], [1.136, 9.361, 15.046], [8.012, 7.787, 23.209], [8.161, 3.733, 18.897], [6.258, 5.122, 22.107], [2.758, 5.122, 22.114], [4.43, 4.984, 19.247], [3.726, 0.512, 17.518], [1.01, 7.789, 23.213], [9.757, 1.243, 23.579], [2.667, 5.342, 20.041], [2.127, 7.683, 18.458], [3.025, 2.749, 16.027], [9.759, 5.125, 22.115], [8.013, 6.533, 21.626], [2.503, 6.718, 16.56], [10.188, 3.067, 16.073], [4.46, 4.247, 14.563], [8.01, 4.007, 21.821], [8.013, 9.256, 21.816], [0.429, 9.713, 19.081], [2.76, 6.494, 23.584], [5.28, 1.292, 15.429], [2.755, 1.24, 23.569], [1.008, 4.009, 21.826], [6.262, 6.492, 23.579], [2.215, 9.725, 18.135], [6.368, 1.709, 17.952], [4.505, 4.004, 21.816], [8.008, 2.536, 23.208], [9.757, 3.684, 23.64], [4.526, 1.177, 19.334], [4.291, 6.004, 17.538], [1.005, 6.536, 21.63], [6.388, 3.238, 12.849], [6.249, 0.474, 20.029], [1.159, 5.254, 17.829], [4.784, 5.998, 14.068], [2.564, 3.116, 13.6], [0.558, 7.45, 15.833], [9.422, 7.243, 16.461], [9.256, 8.847, 17.376], [1.515, 1.795, 11.719], [2.779, 1.505, 12.915], [9.552, 9.096, 18.868], [4.113, 7.029, 15.23], [2.983, 3.77, 14.905], [6.888, 6.91, 18.159], [2.233, 5.033, 15.242], [6.378, 5.694, 14.781], [9.58, 7.679, 19.513], [5.654, 10.098, 12.161], [4.626, 1.232, 12.335], [3.595, 1.044, 15.841], [1.121, 8.716, 13.216], [6.292, 3.957, 14.468]]}, "run_times": ["melt and quench of 2 cells with the learned potential PET-MAD, 64 runs (166 atoms): 2,057 to 5,194 s each on 4 vCPUs (AMD EPYC, Intel Xeon).", "r²SCAN relaxation, 127 runs (166 atoms): 99 to 726 s each on 16 vCPUs (AMD EPYC, Intel Xeon).", "HSE06 single point, 4 runs (166 atoms): 439 to 823 s each on 16 vCPUs (AMD EPYC, Intel Xeon)."]}